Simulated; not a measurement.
{"formula": "Sr2ScCrAsO3", "space_group": "P4/nmm", "property": "surface energy and work function", "of": {"face": "(0 0 1)", "termination": "O, with Sr at 0.30 Å beneath it as cut"}, "method": {"name": "r²SCAN on a slab", "program": "dft", "known_error": "In our r²SCAN tests on four faces of Fe and Ni, work functions were 0.25 to 1.0 eV too low, and Fe's mean surface energy matched measurement; other magnets' are untested."}, "notes": ["The slab was started in the crystal's magnetic order, and no other was tried at the face.", "The surface stress is rough: in our test on one face of a metal, it went from 0.8 to 1.9 N/m with the mesh and the thickness.", "The moments are sizes, for each element's outermost atoms, however deep those lie. Each is within a sphere whose radius is about 0.4 of its atom's shortest bond, so a change in that bond at the face changes the value by that alone.", "The cut breaks 12.1 Sr–O (2.40 Å) bonds per nm², for the two new faces together.", "The slab is bare and stoichiometric. A learned potential (PET-OMat) chose its cut, and r²SCAN relaxed it from the crystal's own positions, with its middle held. A reconstruction may have been missed, and no other thickness was tried.", "The remaining notes are on the crystal's structure and ground state.", "Without a U, r²SCAN can turn an insulating oxide or halide with moments into a metal.", "r²SCAN can give a metal moments that are too large, or that the real one lacks, and can choose the wrong order."], "structure": {"origin_choice": 2, "cell": {"a": 4.063, "c": 16.152}, "sites": [["Sr", "2c", 0.25, 0.25, 0.1967], ["Sr", "2c", 0.25, 0.25, 0.4162], ["Sc", "2c", 0.25, 0.25, 0.6873], ["Cr", "2a", 0.75, 0.25, 0], ["As", "2c", 0.25, 0.25, 0.9049], ["O", "2c", 0.25, 0.25, 0.565], ["O", "4f", 0.75, 0.25, 0.2927]], "relaxed_in": "r²SCAN", "starting_structure": "a calculated one from the Open Quantum Materials Database", "slab": {"atoms": 16, "thickness_A": 16.2, "surface_cell": {"a": 4.06, "b": 4.06, "gamma": 90.0}}}, "values": {"surface_energy_J_per_m2": 0.92, "work_function_eV": 2.81, "tensile_surface_stress_averaged_over_directions_N_per_m": 1.7, "outer_atoms_move_out_from_slab_middle_A": {"O": -0.01}, "moment_within_spheres_of_topmost_atoms_μB": {"Cr": 3.11}, "their_moment_within_spheres_in_the_crystal_μB": {"Cr": 3.11}}, "ground_state": {"method": "r²SCAN", "program": "dft", "energy_above_hull_meV_per_atom": 0, "magnetic_order": "antiferromagnetic"}, "run_times": {"this_property": ["The learned potential PET-OMat, first guess at the structure, which DFT may not use (16 atoms): 9 s on 4 vCPUs (AMD EPYC).", "The learned potential PET-OMat, screening and relaxations of candidate slabs (at most 96 atoms, 14 faces): 3.2 min on 16 vCPUs (AMD EPYC).", "r²SCAN relaxation in a fixed cell (16 atoms, 81 k-points, spin-polarised, cell with vacuum, 7 steps): 23 s on 16 vCPUs (AMD EPYC).", "r²SCAN single point, 2 runs (16 atoms, spin-polarised): 34 s (196 k-points, cell with vacuum) and 61 s (980 k-points) on 16 vCPUs (AMD EPYC).", "Together these used 83 vCPU-minutes."]}}